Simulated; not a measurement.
{"property": "binding energies and charge levels of a defect pair", "host": "4H-SiC", "formula": "SiC", "space_group": "P6_3mc", "defect": "B on a site of Si next to a vacancy of Si", "symbol": "B_Si–v_Si", "method": "The defects' values and the gaps are calculated by DFT, and not measured. The main ones are the hybrid HSE06's, with r²SCAN's beside them where those were obtained. The program is the DFT code (and for some runs version 0.2.0), a plane-wave PAW code, at 420 eV, with one mean-value k-point in each supercell. In every functional the cell is held at r²SCAN's lattice, and the host's sites and the distances between them are r²SCAN's. At each charge r²SCAN relaxed many starts in the small cell (sites, bonds made or broken, spins and random moves), and the best of those in the main cell. HSE06 then relaxed the best few at the charges that might be stable, with further starts where a carrier might settle on one atom. In the main cell the lowest states' energies add r²SCAN's change from that k-point to a 2×2×2 mesh. Charged cells have Kumagai and Oba's correction (Phys. Rev. B 89, 195205), by our own code, with the static permittivity. Band edges are the perfect crystal's in the same functional, a hybrid's from a coarse mesh plus r²SCAN's change to a fine one, and they aren't shifted to the measured gap. As a check of the size, r²SCAN's lowest structures were relaxed again in the large cell. There is no spin–orbit coupling, dispersion term or vibrational energy. Each run's spin is collinear and fixed. Open shells with no net spin were tried only on dangling bonds in a covalent crystal, or where some moments had turned over by themselves. Holes on separate anions were mostly tried only with parallel spins, so their net spin is undecided.", "known_error": "Against 60 measured levels of pairs, most of them in Si and none a deep one in an oxide, this method's HSE06 missed by 0.09 eV on average and by at most 0.42, so close levels or spins may be in the wrong order, and 14 of the 60 came out metastable or at or beyond a band's edge. Against 18 measured binding energies HSE06 missed by 0.21 eV on average and by at most 0.74, nearly always binding too strongly. Other functionals' values weren't checked against measurements. Levels in wide-gap oxides and nitrides are probably less sure, since they move with the share of exact exchange. The large cell moved about 95% of r²SCAN's levels and bindings by 0.09 eV or less, though it tends to move a layered host's further. Searching 61 defects again, with three times the random moves, found a lower state in HSE06 for 5 of them, by 0.2 to 0.5 eV, and at 7 of 183 stable charges.", "definitions": "The two parts are nearest neighbours of their kinds of site, and an interstitial lies beside its partner or on an atom beside it. A binding energy is the separate parts' energy less the pair's, so it's positive where they attract. At a fixed charge the parts share it in the cheapest way that their counted states allow, which may leave a hole (h⁺) or an electron (e⁻) to the crystal. At a given Fermi level each has its own stable charge, and electrons come and go at that level. A neutral defect is the lowest of its neutral state and its charged ones with their carriers given to the crystal, at the band's edge or self-trapped. Each charge has the lowest sites, shape and spin that were found for it, so a level may join states on unlike sites. Levels are thermodynamic. Stable charges, structures and unlabelled values are HSE06's. A level at or just beyond an edge is of a localised state, and may lie inside the real gap, above all where HSE06's is too narrow. Another functional's values are for the same charges, from its own valence band, and may lie outside its own gap. They're left out where no such state was obtained in it, or its lowest isn't counted. A state isn't counted if a carrier has over 30% of its weight spread on the far half of the atoms, so shallow, hydrogen-like levels are missing, and such a donor or acceptor shows as charged across the gap. Nor is one in which the host breaks down at an extreme charge, by joining its anions with more holes than the parts bring or by further atoms leaving their sites, though most that have a milder charge's shape do count, as do most pairs with v_O at +2. Such states weren't searched in full. A state's energy is its cell's less the perfect cell's, with its electrons exchanged at the valence band's top and no reservoir for its atoms. Its nearest atoms are in Å from its middle. An atom's moment is the spin in its share of the cell, which can be a neighbour's dangling bond's. A small v is a vacancy.", "notes_with_values_in_HSE06_unless_they_name_another_method": ["Some of these results are doubtful; see the notes after them."], "band_gap_eV": {"HSE06": 3.14, "r2SCAN": 2.6}, "binding_energies": {"at_fixed_charge": [{"reaction": "B_Si(0) + v_Si(0) → B_Si–v_Si(0)", "binding_eV": {"HSE06": 0.94}}, {"reaction": "B_Si(-1) + v_Si(0) → B_Si–v_Si(-1)", "binding_eV": {"HSE06": 0.21, "r2SCAN": 0.19, "r2SCAN_in_the_large_cell": 0.2}}, {"reaction": "B_Si(-1) + v_Si(-1) → B_Si–v_Si(-2)", "binding_eV": {"HSE06": -0.27, "r2SCAN": -0.28, "r2SCAN_in_the_large_cell": -0.27}}, {"reaction": "B_Si(-1) + v_Si(-2) → B_Si–v_Si(-3)", "binding_eV": {"HSE06": -0.52, "r2SCAN": -0.55, "r2SCAN_in_the_large_cell": -0.54}}, {"reaction": "B_Si(-1) + v_Si(-3) → B_Si–v_Si(-4)", "binding_eV": {"HSE06": -0.85, "r2SCAN": -0.87, "r2SCAN_in_the_large_cell": -0.87}}], "by_fermi_level_in_HSE06": [{"fermi_level": "the valence band's top", "reaction": "B_Si(0) + v_Si(0) → B_Si–v_Si(0)", "doubt": "Undecided, since in HSE06 it would move by -0.7 eV with the rearranged states that aren't counted.", "binding_eV": {"HSE06": 0.94}}, {"fermi_level": "mid-gap", "reaction": "B_Si(-1) + v_Si(-1) → B_Si–v_Si(-1) + e⁻", "binding_eV": {"HSE06": -0.06}}, {"fermi_level": "the conduction band's bottom", "reaction": "B_Si(-1) + v_Si(-4) → B_Si–v_Si(-4) + e⁻", "binding_eV": {"HSE06": -0.88}}], "between_neutral_defects_in_HSE06": {"binding_eV": {"HSE06": 0.94}, "with_their_carriers_in_the_crystal": []}}, "stable_charges_in_HSE06": [0, -1, -2, -3, -4], "charge_transition_levels": [{"transition": "(0/-1)", "above_valence_band_eV": {"HSE06": 1.03, "r2SCAN": 0.64, "r2SCAN_in_the_large_cell": 0.63}, "below_conduction_band_in_HSE06_eV": 2.11}, {"transition": "(-1/-2)", "above_valence_band_eV": {"HSE06": 1.78, "r2SCAN": 1.38, "r2SCAN_in_the_large_cell": 1.37}, "below_conduction_band_in_HSE06_eV": 1.36}, {"transition": "(-2/-3)", "above_valence_band_eV": {"HSE06": 2.68, "r2SCAN": 2.31, "r2SCAN_in_the_large_cell": 2.3}, "below_conduction_band_in_HSE06_eV": 0.46}, {"transition": "(-3/-4)", "above_valence_band_eV": {"HSE06": 3.02, "r2SCAN": 2.66, "r2SCAN_in_the_large_cell": 2.68}, "below_conduction_band_in_HSE06_eV": 0.12}], "levels_at_or_just_beyond_an_edge_in_HSE06": [{"transition": "(+1/0)", "above_valence_band_eV": {"HSE06": -0.1, "r2SCAN": -0.28, "r2SCAN_in_the_large_cell": -0.28}, "below_conduction_band_in_HSE06_eV": 3.24}], "parts_alone": {"B_Si": {"stable_charges_in_HSE06": [0, -1], "charge_transition_levels": [{"transition": "(0/-1)", "above_valence_band_eV": {"HSE06": 0.29}, "below_conduction_band_in_HSE06_eV": 2.85}], "levels_at_or_just_beyond_an_edge_in_HSE06": [{"transition": "(+1/0)", "above_valence_band_eV": {"HSE06": -0.08}, "below_conduction_band_in_HSE06_eV": 3.22}]}, "v_Si": {"stable_charges_in_HSE06": [0, -1, -2, -3, -4], "charge_transition_levels": [{"transition": "(0/-1)", "above_valence_band_eV": {"HSE06": 1.3, "r2SCAN": 0.9, "r2SCAN_in_the_large_cell": 0.9}, "below_conduction_band_in_HSE06_eV": 1.84}, {"transition": "(-1/-2)", "above_valence_band_eV": {"HSE06": 2.42, "r2SCAN": 2.03, "r2SCAN_in_the_large_cell": 2.03}, "below_conduction_band_in_HSE06_eV": 0.72}, {"transition": "(-2/-3)", "above_valence_band_eV": {"HSE06": 2.69, "r2SCAN": 2.34, "r2SCAN_in_the_large_cell": 2.35}, "below_conduction_band_in_HSE06_eV": 0.45}, {"transition": "(-3/-4)", "above_valence_band_eV": {"HSE06": 3.11, "r2SCAN": 2.77, "r2SCAN_in_the_large_cell": 2.73}, "below_conduction_band_in_HSE06_eV": 0.03}], "levels_at_or_just_beyond_an_edge_in_HSE06": [{"transition": "(+1/0)", "above_valence_band_eV": {"HSE06": 0.0, "r2SCAN": -0.17}, "below_conduction_band_in_HSE06_eV": 3.14}]}}, "states": [{"method": "HSE06, with r²SCAN's change to the finer mesh in its energy", "charge": 1, "stable_for_fermi_levels_eV": null, "net_spin_μB": 0, "structure": "One B lies on a 4-fold site of Si, with 4 C at 1.59 to 1.89 Å. A 4-fold site of Si is empty, 3.05 Å from the B.", "energy_eV": {"HSE06": 1126.932}, "of_which_Kumagai_Oba_correction_eV": -0.054}, {"method": "HSE06, with r²SCAN's change to the finer mesh in its energy", "charge": 0, "stable_for_fermi_levels_eV": [0.0, 1.03], "net_spin_μB": 1, "structure": "One B lies on a 4-fold site of Si, with 4 C at 1.58 to 1.93 Å. A 4-fold site of Si is empty, 3.03 Å from the B. Its largest moments, in μB, are 0.71 on C, 0.69 on C and -0.63 on C. With opposed moments it may be a broken-symmetry stand-in, in which case the true spin state and the gaps to other spins may differ.", "energy_eV": {"HSE06": 1126.835}, "of_which_Kumagai_Oba_correction_eV": 0, "nearest_atoms": ["B -1.51 0.06 0.04", "C -0.58 -0.98 -0.70", "C -1.58 1.62 -0.61", "C -1.57 -0.04 1.74", "C -2.98 -0.96 -0.68", "C 3.20 -1.01 -0.72", "C 1.52 1.90 -0.74", "C 1.52 -0.07 2.04"], "next_state_found": {"method": "HSE06, with r²SCAN's change to the finer mesh in its energy", "higher_by_eV": {"HSE06": 0.06}, "net_spin_μB": 1, "structure": "One B lies on a 4-fold site of Si, with 4 C at 1.56 to 1.94 Å. A 4-fold site of Si is empty, 3.01 Å from the B. Its largest moments, in μB, are 0.71 on C, 0.71 on C and -0.65 on C. With opposed moments it may be a broken-symmetry stand-in, in which case the true spin state and the gaps to other spins may differ."}}, {"method": "HSE06, with r²SCAN's change to the finer mesh in its energy", "charge": -1, "stable_for_fermi_levels_eV": [1.03, 1.78], "net_spin_μB": 0, "structure": "One B lies on a 4-fold site of Si, with 4 C at 1.66 to 1.77 Å. A 4-fold site of Si is empty, 3.11 Å from the B. Its largest moments, in μB, are 0.69 on C, -0.69 on C, 0.67 on C and -0.66 on C. With opposed moments it may be a broken-symmetry stand-in, in which case the true spin state and the gaps to other spins may differ.", "energy_eV": {"HSE06": 1127.862}, "of_which_Kumagai_Oba_correction_eV": 0.363, "nearest_atoms": ["B -1.55 0.00 0.00", "C -0.31 -0.89 -0.63", "C -1.54 1.66 -0.59", "C -2.99 -0.84 -0.59", "C -1.54 0.00 1.77", "C 1.56 1.94 -0.70", "C 1.55 -0.01 2.08", "C 3.27 -0.98 -0.69"], "next_state_found": {"method": "HSE06, with r²SCAN's change to the finer mesh in its energy", "higher_by_eV": {"HSE06": 0.02}, "net_spin_μB": 2, "structure": "One B lies on a 4-fold site of Si, with 4 C at 1.66 to 1.79 Å. A 4-fold site of Si is empty, 3.09 Å from the B. Its largest moments, in μB, are 0.70 on C, 0.69 on C, 0.69 on C and -0.51 on C. With opposed moments it may be a broken-symmetry stand-in, in which case the true spin state and the gaps to other spins may differ."}}, {"method": "HSE06, with r²SCAN's change to the finer mesh in its energy", "charge": -2, "stable_for_fermi_levels_eV": [1.78, 2.68], "net_spin_μB": 3, "structure": "One B lies on a 4-fold site of Si, with 4 C at 1.66 to 1.78 Å. A 4-fold site of Si is empty, 3.11 Å from the B. Its largest moments, in μB, are 0.70 on C, 0.59 on C, 0.58 on C and 0.51 on C.", "energy_eV": {"HSE06": 1129.639}, "of_which_Kumagai_Oba_correction_eV": 1.046, "nearest_atoms": ["B 1.55 0.00 0.00", "C 0.31 -0.90 -0.63", "C 1.54 1.66 -0.58", "C 3.00 -0.84 -0.59", "C 1.54 0.00 1.78", "C -3.21 -0.94 -0.66", "C -1.56 1.91 -0.68", "C -1.56 0.00 2.05"], "next_state_found": {"method": "HSE06, with r²SCAN's change to the finer mesh in its energy", "higher_by_eV": {"HSE06": 0.02}, "net_spin_μB": 3, "structure": "One B lies on a 4-fold site of Si, with 4 C at 1.65 to 1.77 Å. A 4-fold site of Si is empty, 3.10 Å from the B. Its largest moments, in μB, are 0.70 on C, 0.59 on C, 0.54 on C and 0.53 on C."}}, {"method": "HSE06, with r²SCAN's change to the finer mesh in its energy", "charge": -3, "stable_for_fermi_levels_eV": [2.68, 3.02], "net_spin_μB": 2, "structure": "One B lies on a 4-fold site of Si, with 4 C at 1.65 to 1.78 Å. A 4-fold site of Si is empty, 3.10 Å from the B. Its largest moments, in μB, are 0.71 on C and 0.68 on C.", "energy_eV": {"HSE06": 1132.316}, "of_which_Kumagai_Oba_correction_eV": 2.038, "nearest_atoms": ["B -0.77 -1.34 0.01", "C 0.62 -0.75 -0.65", "C -0.77 -1.33 1.76", "C -2.20 -0.50 -0.59", "C -0.77 -3.02 -0.59", "C 0.76 1.34 2.02", "C 2.45 2.32 -0.71", "C -0.92 2.33 -0.70"], "next_state_found": {"method": "HSE06, with r²SCAN's change to the finer mesh in its energy", "higher_by_eV": {"HSE06": 0.0}, "net_spin_μB": 0, "structure": "One B lies on a 4-fold site of Si, with 4 C at 1.65 to 1.78 Å. A 4-fold site of Si is empty, 3.10 Å from the B. Its largest moments, in μB, are 0.70 on C and -0.68 on C. With opposed moments it may be a broken-symmetry stand-in, in which case the true spin state and the gaps to other spins may differ."}}, {"method": "HSE06, with r²SCAN's change to the finer mesh in its energy", "charge": -4, "stable_for_fermi_levels_eV": [3.02, 3.14], "net_spin_μB": 1, "structure": "One B lies on a 4-fold site of Si, with 4 C at 1.65 to 1.78 Å. A 4-fold site of Si is empty, 3.10 Å from the B. Its largest moments, in μB, are 0.71 on C.", "energy_eV": {"HSE06": 1135.332}, "of_which_Kumagai_Oba_correction_eV": 3.335, "nearest_atoms": ["B -0.78 -1.34 0.00", "C 0.62 -0.75 -0.65", "C -2.21 -0.50 -0.59", "C -0.77 -1.33 1.77", "C -0.77 -3.02 -0.59", "C 0.78 1.33 2.06", "C -0.92 2.31 -0.70", "C 2.48 2.32 -0.70"], "next_state_found": {"method": "HSE06, with r²SCAN's change to the finer mesh in its energy", "higher_by_eV": {"HSE06": 0.09}, "net_spin_μB": 1, "structure": "One B lies on a 4-fold site of Si, with 4 C at 1.65 to 1.80 Å. A 4-fold site of Si is empty, 3.11 Å from the B. Its largest moments, in μB, are 0.70 on C."}}, {"method": "HSE06, with r²SCAN's change to the finer mesh in its energy", "charge": -5, "stable_for_fermi_levels_eV": null, "net_spin_μB": 0, "structure": "One B lies on a 4-fold site of Si, with 4 C at 1.63 to 1.80 Å. A 4-fold site of Si is empty, 3.10 Å from the B.", "energy_eV": {"HSE06": 1139.324}, "of_which_Kumagai_Oba_correction_eV": 5.01}], "search": {"charges_tried": [-5, -4, -3, -2, -1, 0, 1, 2, 3], "r2SCAN_relaxations_in_the_small_cell": 492, "r2SCAN_relaxations_in_the_main_cell": 108, "HSE06_relaxations": 27}, "host_crystal": {"lattice": "relaxed in r²SCAN", "primitive_cell_Å": ["3.0775 0.0000 0.0000", "-1.5388 2.6652 0.0000", "0.0000 0.0000 10.0765"], "atoms_Å": ["Si 0.0000 0.0000 10.0762", "Si 0.0000 0.0000 5.0380", "Si 0.0000 1.7768 2.5194", "Si 1.5388 0.8884 7.5577", "C 0.0000 0.0000 1.8885", "C 0.0000 0.0000 6.9268", "C 0.0000 1.7768 4.4143", "C 1.5388 0.8884 9.4526"], "static_permittivity_in_r2SCAN_xx_yy_zz": [9.7, 9.7, 10.4], "supercells": {"small": {"atoms": 96, "nearest_image_Å": 10.7}, "main": {"atoms": 160, "nearest_image_Å": 12.3, "matrix": [[0, 4, 0], [2, -1, -1], [-5, -2, 0]], "k_point": [0.188, 0.145, 0.25]}, "large": {"atoms": 320, "nearest_image_Å": 15.9}}}, "notes_on_the_results": {"notes_with_values_in_HSE06_unless_they_name_another_method": ["B_Si–v_Si(+1) is metastable: in r²SCAN the same atoms are 4.35 eV lower as another defect, which isn't counted and wasn't itself searched. There: One C lies 0.47 Å from a 4-fold site of Si, with 3 C at 1.53 Å. One B lies 0.44 Å from a 4-fold site of Si, with 3 C at 1.63 to 1.64 Å. A 4-fold site of C is empty, 2.36 Å from the C and 2.33 Å from the B. Those two atoms are 3.84 Å apart.", "B_Si–v_Si(0) is metastable: in r²SCAN the same atoms are 1.26 eV lower as another defect, which isn't counted and wasn't itself searched. There: One C lies 0.44 Å from a 4-fold site of Si, with 3 C at 1.58 to 1.60 Å. One B lies on a 4-fold site of Si, with 4 C at 1.75 to 1.83 Å. A 4-fold site of C is empty, 2.33 Å from the C and 3.55 Å from the B. Those two atoms are 2.97 Å apart. Its largest moments, in μB, are 0.60 on C.", "B_Si–v_Si(-1) has another spin within 0.1 eV, so its spin is undecided.", "B_Si–v_Si(-2) has another spin within 0.1 eV, so its spin is undecided.", "B_Si–v_Si(-3) has another spin within 0.1 eV, so its spin is undecided.", "B_Si–v_Si(-4) has a charge correction of 3.3 eV, so its energy is less sure.", "In r²SCAN, at some Fermi levels, the atoms of B_Si–v_Si are lower as another defect of charge +1, which isn't counted. There: One C lies 0.47 Å from a 4-fold site of Si, with 3 C at 1.53 Å. One B lies 0.44 Å from a 4-fold site of Si, with 3 C at 1.63 to 1.64 Å. A 4-fold site of C is empty, 2.36 Å from the C and 2.33 Å from the B. Those two atoms are 3.84 Å apart.", "v_Si(+1) is metastable: in r²SCAN the same atoms are 1.97 eV lower as another defect, which isn't counted and wasn't itself searched. There: One C lies 0.46 Å from a 4-fold site of Si, with 3 C at 1.57 to 1.58 Å. A 4-fold site of C is empty, 2.35 Å from the C. Its largest moments, in μB, are 0.59 on C.", "v_Si(0) has another spin within 0.1 eV, so its spin is undecided.", "v_Si(-4) has a charge correction of 3.2 eV, so its energy is less sure.", "In r²SCAN, at some Fermi levels, the atoms of v_Si are lower as another defect of charge +2, which isn't counted. There: One C lies 0.48 Å from a 4-fold site of Si, with 3 C at 1.53 to 1.54 Å. A 4-fold site of C is empty, 2.36 Å from the C.", "v_Si(+3) has a state in which atoms of the host have joined or left their sites to take the further holes, which isn't counted. It would lie under the less positive charges for a Fermi level below 0.23 eV."]}, "run_times": ["search of many r²SCAN relaxations, four at a time, in the small cell, 14 runs (95 to 96 atoms): 578 to 1,639 s each on 16 vCPUs (AMD EPYC).", "r²SCAN relaxation, in the main cell, 109 runs: 28 to 222 s each on 8 vCPUs (AMD EPYC).", "HSE06 band edges, in the primitive cell (8 atoms): 8 s on 32 vCPUs (AMD EPYC).", "r²SCAN band edges, in the primitive cell, 2 runs (8 atoms): 6 to 10 s each on 32 vCPUs (AMD EPYC).", "HSE06 relaxation, in the main cell, 28 runs: 5 to 85 s each on one H100.", "r²SCAN single point, in the main cell on 2×2×2 k-points, 41 runs: 32 to 132 s each on 16 vCPUs (AMD EPYC, Intel Xeon).", "r²SCAN single point, in the main cell, 19 runs: 21 to 96 s each on 8 vCPUs (AMD EPYC).", "r²SCAN relaxation, in the large cell: 31 s on 32 vCPUs (AMD EPYC).", "r²SCAN relaxation, in the large cell, 6 runs: 5 to 7 s each on one H100."]}